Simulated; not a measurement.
{"formula": "MgZnGa3", "space_group": "P2_1/m", "property": "optical response and colour of a metal", "method": {"name": "r²SCAN", "program": "dft", "known_error": "In our tests on 21 metals, its reflectance near 633 nm missed the measured one by 4 percentage points in the median, but by 19 to 28 in copper, TiN and AuAl₂, and in an earlier test by 38 in VN."}, "notes": ["The spectrum is that of independent particles, without local fields or spin–orbit coupling. The free electrons' damping isn't calculated, but taken as 0.1 eV. The transitions between bands are smeared by 0.1 eV, and their lifetimes, which would smooth peaks and dips, are left out.", "A reflectance is a flat surface's at normal incidence, and the colour is that of its mirror reflection in daylight. They and ε are means over polarisations. The film is free-standing and has that mean ε, and the sunlight is AM1.5G. The sphere is far smaller than the wavelength, and a value for a range is a mean over photon energy.", "The lowest plasmon is taken as the first energy at which ε₁ rises through zero with an ε₂ under 2, or under 5 if that zero is sharp. The strongest peak of energy loss can lie far higher. Over 8 eV ε₁ often grazes zero, so the plasmon can be many eV wide, and another zero could have counted. Its energy hasn't been tested against measurement."], "caution": "The crystal's structure or ground state is in some doubt; see the notes after the results.", "structure": {"cell": {"a": 5.898, "b": 5.428, "c": 5.599, "beta": 83.68}, "sites": [["Mg", "2e", 0.1127, 0.25, 0.1128], ["Zn", "2e", 0.9539, 0.25, 0.6279], ["Ga", "2e", 0.6186, 0.25, 0.9471], ["Ga", "4f", 0.3235, 0.5011, 0.6499]], "relaxed_in": "r²SCAN", "starting_structure": "a calculated one from the Alexandria database"}, "values": {"unscreened_plasma_energy_of_free_electrons_eV": 7.2, "least_unscreened_plasma_energy_over_polarisations_eV": 6.25, "polarisation_of_plasmon_and_onset": "in the direction in which the crystal conducts best", "lowest_plasmon_eV": 13.26, "interband_onset_eV": null, "reflectance_percent": {"450 nm": 82, "550 nm": 82, "633 nm": 82, "650 nm": 82}, "permittivity_at_633_nm": {"ε1": -37, "ε2": 30}, "interband_ε2": {"0.5 eV": 118, "0.75 eV": 105, "1 eV": 95, "1.25 eV": 77, "1.5 eV": 55, "2 eV": 28, "3 eV": 11, "5 eV": 2.2}, "plasmonic_quality_−ε1/ε2_at_633_nm": 1.2, "colour_CIELAB": {"L*": 92, "a*": 0, "b*": 0, "C*": 0}, "sunlight_absorbed_by_an_opaque_piece_percent": 18, "daylight_through_a_10_nm_film_percent": 10, "width_of_hyperbolic_range_eV": 0.0, "absorption_of_a_small_sphere_in_water_um2_per_um3": {"400 to 700 nm": 5.5, "700 to 1350 nm": 1.5}, "mean_interband_ε2_from_800_to_2500_nm": 89}, "ground_state": {"method": "r²SCAN", "program": "dft", "energy_above_hull_meV_per_atom": 87, "magnetic_order": "none"}, "notes_on_the_results": {"notes": ["The free electrons' plasma energy is 7.20 eV (8.3 along b, 6.9 at 41° from c and 6.3 at 47° from a). The plasmon is given for light polarised in the direction in which the crystal conducts best. With the transitions between bands, the lowest plasmon lies at 13.26 eV, where that polarisation's ε₁ rises through zero and ε₂, with the free electrons' part, is 0.18.", "For light polarised in the direction in which the crystal conducts best, the ε₂ of the transitions between bands is already over 1 at 0.3 eV, the lowest energy that is looked at, so no onset is given. A clear window, in which it stays under 1 just above the plasmon, is looked for only where the plasmon lies under 5 eV.", "At 633 nm, by axis, ε is −46 + 27i along b, −40 + 29i at 29° from c and −25 + 35i at 35° from a. Depending on the polarisation, the reflectance runs from 76 to 87%, a contrast of 11 points.", "The absorption of a small sphere of it in water has no strong, clear peak between 0.5 and 5 eV, but rises to 50 μm² per μm³ by 5 eV. The sphere's plasmon needs ε₁ near −3.5 and a small ε₂.", "The remaining notes are on the crystal's structure and ground state.", "The crystal's relaxation moved far from the starting structure."]}, "run_times": {"this_property": ["r²SCAN single point with independent-particle optics (10 atoms, 360 k-points, 180-point k-mesh for the optics, 116 bands, k·p interpolation between the k-points): 45 s on 16 vCPUs (AMD EPYC)."]}}